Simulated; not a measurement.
{"formula": "Ag4MnSb2S6", "space_group": "P2_1/c", "property": "electronic permittivity and Born charges", "method": {"name": "HSE06 perturbation theory, with the ions held, on the structure from r²SCAN, in its magnetic order", "program": "dft", "known_error": "In our tests of HSE06 on 15 magnetic insulators, beside four in which it gave no value or didn't finish, the electronic permittivity was typically 6% from the measured one, and no crystal's mean error was much over 10%, except in two compounds of Eu, whose values were 20 and 51% too high."}, "notes": ["The indices and the reflectance, at normal incidence, hold well below the gap and above the vibrations, and the polarisability is by Clausius and Mossotti's relation. A single permittivity is a mean over directions, and the single index and the reflectance follow from the mean electronic permittivity. The principal indices are listed lowest first, and the birefringence is their spread.", "Tensors have x along a and y in the plane of a and b, and a Born tensor is that of the atom at its site's listed position, with a row for each direction of the field. An element's sites are numbered in the structure's order.", "The structure's stability wasn't tested in HSE06.", "The values leave out spin–orbit coupling.", "The remaining notes are on the crystal's structure and ground state.", "r²SCAN can choose the wrong magnetic order, or give one to a crystal that really has none."], "caution": "Some of these results are doubtful; see the notes after them.", "structure": {"cell": {"a": 6.667, "b": 8.03, "c": 12.294, "beta": 120.91}, "sites": [["Ag", "4e", 0.2491, 0.2009, 0.3198], ["Ag", "4e", 0.2595, 0.5336, 0.022], ["Mn", "2a", 0, 0, 0], ["Sb", "4e", 0.3436, 0.6548, 0.3116], ["S", "4e", 0.101, 0.592, 0.7236], ["S", "4e", 0.2591, 0.2374, 0.6039], ["S", "4e", 0.3463, 0.6747, 0.514]], "relaxed_in": "r²SCAN", "starting_structure": "a measured one from the Crystallography Open Database"}, "values": {"electronic_permittivity": 7.77, "refractive_index": 2.79, "principal_refractive_indices": [2.759, 2.798, 2.804], "birefringence": 0.045, "reflectance_below_the_gap": 0.223, "electronic_polarisability_Å3_per_formula_unit": 46.7, "electronic_permittivity_tensor": [[7.76, 0, 0.1], [0, 7.86, 0], [0.1, 0, 7.68]], "born_charges_e": [{"site": "Ag1", "mean": 1.16, "tensor": [[1.08, -0.1, -0.15], [-0.06, 1.17, 0.09], [-0.04, 0.02, 1.24]]}, {"site": "Ag2", "mean": 0.88, "tensor": [[0.71, 0.02, 0.06], [-0.01, 1.0, -0.19], [-0.08, -0.27, 0.95]]}, {"site": "Mn", "mean": 2.82, "tensor": [[2.89, 0.25, 0.3], [0, 2.7, -0.14], [-0.37, 0.16, 2.87]]}, {"site": "Sb", "mean": 3.0, "tensor": [[3.34, -0.24, 0.3], [-0.01, 2.91, -0.89], [0.37, -0.67, 2.75]]}, {"site": "S1", "mean": -2.34, "tensor": [[-1.88, -0.5, -0.29], [-0.51, -2.97, -0.71], [-0.29, -0.84, -2.19]]}, {"site": "S2", "mean": -2.05, "tensor": [[-2.6, -0.39, -0.53], [-0.17, -1.77, -0.05], [-0.26, -0.14, -1.79]]}, {"site": "S3", "mean": -2.06, "tensor": [[-2.1, 0.02, 0.47], [-0.26, -1.69, 0.24], [0.47, 0.04, -2.39]]}]}, "ground_state": {"method": "r²SCAN", "program": "dft", "energy_above_hull_meV_per_atom": 17, "magnetic_order": "antiferromagnetic"}, "notes_on_the_results": {"notes": ["Those differ slightly, which adds to the error of any difference between the runs, and can by itself fail a check.", "The field's first k-mesh was too coarse, so HSE06's response is from a finer one.", "Where the gap without exact exchange is narrow or closed, as it is here, HSE06's electronic permittivity can be far off.", "The remaining notes are on the crystal's structure and ground state.", "Without a U, the gap in r²SCAN of a compound with moments on an open d shell can be several times too narrow."]}, "run_times": {"this_property": ["HSE06 single point (26 atoms, 12 k-points, spin-polarised): 49 s on 16 vCPUs (AMD EPYC).", "HSE06 DFPT permittivity and Born charges with their ground state (26 atoms, 12 k-points, spin-polarised): 56 min on 32 vCPUs (AMD EPYC).", "PBEsol+U single point (26 atoms, 24 k-points, spin-polarised): 15 s on 16 vCPUs (AMD EPYC).", "PBEsol+U single point (26 atoms, 72 k-points, spin-polarised): 38 s on 16 vCPUs (AMD EPYC).", "PBEsol+U single point with band energies, 4 runs (26 atoms, 72 k-points, spin-polarised): from 44 s (bands at 30 k-points) to 89 s (bands at 80 k-points) on 16 vCPUs (AMD EPYC), summing to 4.2 min.", "PBEsol+U DFPT permittivity and Born charges with their ground state (26 atoms, 12 k-points, spin-polarised): 5.5 min on 16 vCPUs (AMD EPYC).", "PBEsol+U DFPT permittivity and Born charges with their ground state (26 atoms, 40 k-points, further k-points of its own for the field's response, spin-polarised): 4.5 min on 16 vCPUs (AMD EPYC).", "HSE06 DFPT permittivity and Born charges with their ground state (26 atoms, 36 k-points, further k-points of its own for the field's response, spin-polarised): 66 min on 32 vCPUs (AMD EPYC).", "Together these used 69 vCPU-hours."]}}